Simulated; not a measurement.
{"material": "amorphous SiO₂/largely crystalline HfO₂ with an oxide layer of 75% La and 25% Hg", "family": "dipole layers between amorphous silica and largely crystalline hafnia", "design": {"dopant": "La", "codopant": "Hg", "share": 25}, "added_cations_1e14_per_cm2": {"Hg": 1.81, "La": 5.44}, "method": "Learned potentials made this structure. NEP89 quenched the two films, and PET-MAD relaxed them, and then, with every mass set to 25 u, melted the middle of the stack at 5000 K, held it at 3200 K for 4.5 ps, cooled it to 1400 K in 9 ps and then to 100 K, and relaxed it. r²SCAN at 500 eV (PAW, Γ point, dipole correction) then relaxed it for up to 12 steps, towards 0.12 eV/Å. Atoms tagged 0 stayed where the potentials put them, and those tagged 2 moved as one body. The undoped stacks' and crystalline oxides' values were calculated beforehand in the DFT code, with the same PAW files. A threshold shift is the vacuum step of a blank, which is the same stack with a layer of HfO₂, less this stack's.", "check_against_measurements": "This method missed its check: for six elements, differences between mean shifts were 0.32 V off, where 0.25 was allowed and predicting no change gives 0.44. That supports a large change's direction, and not its size. The other quantities are unchecked. No measured shift was compared for Hg.", "limits": "There is no silicon channel, gate metal or fixed charge, and the layer was put at the interface by hand. The potentials have no explicit long-range electrostatics. PET-MAD's energies favour large dipoles more than r²SCAN's do, so it probably exaggerates differences between layers. The slab's free faces can set its gap. The melt's height is fixed by an assumed volume for each oxide, which the added thickness mostly repeats.", "note": "This is one small glass. Its step scatters from glass to glass by 0.6 to 1.2 V, depending on the layer, so only the mean of many is a prediction. A state's shares are as the DFT code divides it among the atoms, and another division would give other shares.", "zero_of_the_shifts": "The blank only adds HfO₂ to HfO₂, which should shift nothing, yet its vacuum step lies 0.26 ± 0.05 V from that of the stack with no layer, for an unknown cause. So the zero of these shifts is unsure by about that much, and those from the blank were mostly more negative than the measured ones.", "threshold_shift_of_all_cells_V": {"mean": -0.756, "standard_error": 0.068, "cells": 102, "mean_from_the_stack_with_no_layer": -0.483}, "r2SCAN": {"vacuum_step_hafnia_less_silica_eV": -0.205, "slab_gap_eV": 2.165, "highest_filled_state_shares": {"O": 0.95, "Si": 0.0, "Hf": 0.05, "La": 0.0, "Hg": 0.0}, "lowest_empty_state_shares": {"O": 0.48, "Si": 0.02, "Hf": 0.03, "La": 0.03, "Hg": 0.44}, "threshold_shift_V": -1.491, "largest_force_left_eV_per_angstrom": 1.848, "dopants": {"Hg": {"effective_coordination_number": 2.11, "oxygen_bond_angstrom": 2.042, "share_of_its_oxygens_on_Si": 0.2, "share_of_its_oxygens_on_Hf": 0.6}, "La": {"effective_coordination_number": 4.71, "oxygen_bond_angstrom": 2.38, "share_of_its_oxygens_on_Si": 0.52, "share_of_its_oxygens_on_Hf": 0.38}}, "Si_O_Si_bridges": 45, "oxygens_on_one_Si": 7, "O_O_bonds": 0}, "structure_from_the_learned_potentials": {"cell_angstrom": [10.5, 10.5, 29.0], "elements": "O O O O O Si Si O O O O O O O Si O O Si O O O Si Si Si Si O O Si O O O Si O Si O O O O O O O Si O O O Si O Si O O Si Si O O Si O Si O O Si Si O O O Si O Si O O Si O Si O O O O Hf Hf O Hf Hf O O O O O O O O Hf O O Hf Hf O Hf O Hf Hf O O O Hf O Hf Hf O Hf O Hf O O O O Hf O Hf Hf O Hf O Hf O Hf O O O O O O O O O O O O O O O Hf Hf Hf O O La La O O Hg Hg La O O O O O O La O La O La O", "tags": "0001000011000001111000010111010011111001001001101011111011010011100111102112122122111112222121222111112112221121221212221112111222121122212121121111111111111111111", "positions_angstrom": [[8.595, 2.858, 5.006], [7.49, 2.323, 7.316], [4.572, 2.184, 7.6], [3.354, 8.173, 11.976], [8.938, 7.068, 8.257], [7.246, 3.088, 5.907], [4.482, 1.883, 6.011], [7.182, 4.684, 6.189], [0.068, 4.141, 11.272], [2.866, 1.085, 9.231], [0.291, 10.341, 7.67], [3.583, 8.041, 5.554], [9.866, 8.601, 5.964], [5.073, 6.066, 6.118], [10.054, 2.414, 5.608], [0.68, 5.382, 9.071], [2.795, 6.265, 10.089], [3.852, 2.432, 9.054], [3.217, 3.899, 9.492], [5.875, 2.416, 5.327], [7.478, 7.368, 6.156], [3.532, 6.531, 6.158], [8.811, 2.454, 8.238], [4.381, 9.437, 11.785], [6.568, 6.095, 6.692], [8.937, 3.726, 9.178], [3.805, 0.211, 12.624], [5.461, 2.889, 11.523], [2.935, 6.519, 7.678], [1.436, 9.86, 15.63], [10.207, 0.818, 5.27], [3.209, 9.513, 6.141], [5.943, 4.449, 11.493], [9.546, 10.094, 11.793], [0.241, 9.9, 12.852], [1.803, 2.121, 13.154], [8.921, 1.13, 9.092], [2.65, 5.409, 5.344], [6.499, 6.269, 8.313], [5.116, 2.271, 10.086], [4.184, 0.282, 5.766], [2.167, 3.931, 5.885], [1.985, 8.948, 9.945], [8.343, 9.506, 7.783], [10.048, 2.59, 7.218], [7.767, 6.671, 9.308], [6.536, 1.947, 12.294], [9.527, 10.202, 8.68], [8.683, 5.812, 10.329], [0.786, 3.398, 5.182], [6.849, 4.983, 12.769], [3.345, 1.681, 13.276], [9.81, 9.652, 10.2], [4.412, 9.747, 10.188], [2.225, 7.594, 10.845], [2.064, 4.099, 7.52], [3.076, 9.95, 9.236], [3.84, 1.75, 14.803], [1.741, 9.798, 5.546], [9.931, 4.777, 9.946], [8.673, 8.107, 6.988], [3.147, 9.31, 7.744], [1.139, 7.046, 11.882], [7.202, 6.623, 12.629], [7.167, 8.062, 11.829], [3.262, 2.797, 5.48], [2.335, 5.307, 8.59], [7.098, 7.818, 10.24], [5.816, 8.873, 12.33], [8.081, 2.2, 12.825], [8.37, 9.018, 12.28], [0.245, 10.005, 6.08], [3.937, 2.711, 23.928], [4.89, 4.323, 18.322], [8.105, 3.896, 12.764], [1.495, 2.71, 23.988], [8.903, 0.974, 19.817], [2.644, 4.46, 23.562], [9.145, 7.959, 21.974], [1.019, 9.679, 18.668], [0.056, 6.209, 22.464], [9.185, 9.715, 23.924], [2.23, 7.962, 18.274], [10.248, 4.537, 18.341], [5.027, 6.169, 20.274], [7.781, 2.706, 20.104], [8.544, 1.83, 14.312], [9.185, 2.714, 23.926], [6.743, 2.712, 23.981], [2.644, 0.96, 23.562], [6.424, 0.962, 22.163], [7.468, 7.913, 18.231], [7.89, 4.461, 23.555], [3.592, 4.43, 19.82], [1.495, 9.708, 23.987], [0.058, 2.711, 22.458], [9.147, 0.968, 21.97], [0.991, 2.761, 18.373], [3.631, 0.947, 19.83], [7.816, 9.685, 20.04], [2.5, 6.216, 20.16], [2.481, 9.706, 20.128], [2.644, 7.958, 23.564], [2.243, 4.604, 18.194], [1.059, 6.238, 18.746], [5.306, 6.212, 22.454], [6.42, 4.462, 22.164], [7.891, 7.961, 23.556], [7.476, 0.964, 18.324], [6.332, 2.674, 18.603], [3.897, 0.962, 21.976], [10.26, 7.932, 18.335], [6.744, 6.212, 23.979], [3.937, 9.714, 23.933], [8.858, 7.945, 19.809], [3.896, 7.966, 21.977], [3.63, 7.977, 19.858], [7.894, 0.962, 23.553], [1.172, 0.961, 22.172], [0.06, 9.709, 22.457], [10.319, 6.216, 20.347], [8.876, 4.457, 19.851], [5.024, 2.675, 20.314], [5.306, 2.711, 22.455], [6.294, 2.932, 16.512], [2.495, 2.681, 19.861], [10.296, 2.721, 20.252], [1.17, 4.462, 22.176], [1.497, 6.209, 23.994], [3.94, 6.212, 23.93], [10.325, 9.702, 20.32], [6.745, 9.712, 23.982], [4.957, 8.013, 18.417], [5.051, 9.756, 20.296], [9.142, 4.468, 21.971], [3.893, 4.466, 21.974], [9.185, 6.211, 23.935], [7.789, 6.231, 20.104], [1.172, 7.956, 22.175], [6.333, 9.693, 18.526], [5.306, 9.713, 22.458], [6.263, 6.229, 18.586], [10.281, 0.909, 18.318], [6.422, 7.963, 22.165], [1.987, 4.634, 12.122], [1.718, 8.118, 14.062], [5.975, 4.947, 14.112], [5.761, 6.098, 16.591], [10.48, 4.784, 15.224], [8.15, 3.835, 15.873], [3.728, 10.43, 16.283], [3.85, 8.415, 14.916], [0.973, 2.691, 16.384], [7.437, 4.481, 18.38], [4.071, 2.89, 12.398], [5.953, 9.631, 16.487], [8.978, 1.158, 11.89], [0.307, 1.174, 14.784], [4.928, 0.955, 18.287], [5.962, 7.8, 15.191], [2.318, 0.755, 18.153], [4.588, 4.183, 15.902], [1.733, 5.604, 14.311]]}, "structure_after_r2SCAN": {"cell_angstrom": [10.5, 10.5, 29.0], "elements": "O O O O O Si Si O O O O O O O Si O O Si O O O Si Si Si Si O O Si O O O Si O Si O O O O O O O Si O O O Si O Si O O Si Si O O Si O Si O O Si Si O O O Si O Si O O Si O Si O O O O Hf Hf O Hf Hf O O O O O O O O Hf O O Hf Hf O Hf O Hf Hf O O O Hf O Hf Hf O Hf O Hf O O O O Hf O Hf Hf O Hf O Hf O Hf O O O O O O O O O O O O O O O Hf Hf Hf O O La La O O Hg Hg La O O O O O O La O La O La O", "tags": "0001000011000001111000010111010011111001001001101011111011010011100111102112122122111112222121222111112112221121221212221112111222121122212121121111111111111111111", "positions_angstrom": [[8.595, 2.858, 5.006], [7.49, 2.323, 7.316], [4.572, 2.184, 7.6], [3.432, 8.078, 11.952], [8.938, 7.068, 8.257], [7.246, 3.088, 5.907], [4.482, 1.883, 6.011], [7.182, 4.684, 6.189], [-0.014, 4.009, 11.251], [2.889, 1.027, 9.266], [0.291, 10.341, 7.67], [3.583, 8.041, 5.554], [9.866, 8.601, 5.964], [5.073, 6.066, 6.118], [10.054, 2.414, 5.608], [0.72, 5.347, 9.177], [2.892, 6.231, 10.04], [3.872, 2.36, 9.063], [3.164, 3.77, 9.588], [5.875, 2.416, 5.327], [7.478, 7.368, 6.156], [3.532, 6.531, 6.158], [8.811, 2.454, 8.238], [4.445, 9.344, 11.766], [6.568, 6.095, 6.692], [8.896, 3.753, 9.139], [3.894, 0.104, 12.643], [5.543, 2.804, 11.448], [2.935, 6.519, 7.678], [1.432, 9.352, 15.799], [10.207, 0.818, 5.27], [3.209, 9.513, 6.141], [6.006, 4.362, 11.343], [9.645, 9.981, 11.771], [0.341, 9.728, 12.812], [1.756, 1.911, 12.879], [8.931, 1.135, 9.111], [2.65, 5.409, 5.344], [6.499, 6.269, 8.313], [5.18, 2.16, 10.036], [4.184, 0.282, 5.766], [2.167, 3.931, 5.885], [2.021, 8.887, 9.96], [8.343, 9.506, 7.783], [10.048, 2.59, 7.218], [7.771, 6.658, 9.292], [6.668, 1.914, 12.226], [9.527, 10.202, 8.68], [8.684, 5.81, 10.332], [0.786, 3.398, 5.182], [6.895, 4.918, 12.611], [3.305, 1.574, 13.132], [9.86, 9.619, 10.164], [4.451, 9.681, 10.176], [2.29, 7.533, 10.841], [2.064, 4.099, 7.52], [3.105, 9.897, 9.247], [3.558, 1.736, 14.728], [1.741, 9.798, 5.546], [9.898, 4.744, 9.956], [8.673, 8.107, 6.988], [3.147, 9.31, 7.744], [1.229, 6.899, 11.852], [7.207, 6.574, 12.557], [7.222, 8.038, 11.793], [3.262, 2.797, 5.48], [2.335, 5.307, 8.59], [7.119, 7.819, 10.213], [5.896, 8.852, 12.298], [8.218, 2.222, 12.698], [8.457, 8.938, 12.256], [0.245, 10.005, 6.08], [4.244, 2.191, 23.592], [5.351, 3.89, 18.122], [8.198, 3.896, 12.617], [1.802, 2.19, 23.652], [9.225, 0.432, 19.477], [2.952, 3.94, 23.227], [9.452, 7.44, 21.638], [1.342, 9.152, 18.131], [0.363, 5.689, 22.128], [9.492, 9.195, 23.588], [2.581, 7.39, 17.875], [10.688, 4.003, 18.082], [5.335, 5.708, 19.961], [8.11, 2.24, 19.711], [8.785, 1.993, 14.218], [9.492, 2.194, 23.591], [7.05, 2.192, 23.645], [2.95, 0.44, 23.226], [6.731, 0.442, 21.827], [7.833, 7.446, 17.936], [8.198, 3.941, 23.219], [3.948, 3.948, 19.528], [1.802, 9.188, 23.651], [0.365, 2.192, 22.122], [9.454, 0.448, 21.634], [1.356, 2.138, 18.152], [3.897, 0.446, 19.559], [8.125, 9.176, 19.769], [2.82, 5.682, 19.802], [2.794, 9.206, 19.617], [2.951, 7.438, 23.228], [2.683, 4.043, 17.749], [1.405, 5.72, 18.404], [5.613, 5.692, 22.118], [6.727, 3.942, 21.828], [8.198, 7.441, 23.22], [7.804, 0.43, 18.003], [6.572, 2.082, 18.312], [4.204, 0.442, 21.64], [10.601, 7.389, 17.953], [7.051, 5.692, 23.644], [4.244, 9.194, 23.598], [9.225, 7.443, 19.476], [4.202, 7.446, 21.641], [3.958, 7.472, 19.498], [8.201, 0.442, 23.218], [1.48, 0.441, 21.836], [0.366, 9.189, 22.121], [10.64, 5.741, 20.002], [9.246, 3.934, 19.507], [5.314, 2.156, 19.987], [5.614, 2.192, 22.119], [6.162, 2.145, 16.306], [2.8, 2.242, 19.661], [10.637, 2.161, 19.923], [1.478, 3.942, 21.841], [1.804, 5.689, 23.659], [4.247, 5.692, 23.595], [10.634, 9.176, 19.89], [7.052, 9.192, 23.646], [5.309, 7.468, 18.039], [5.332, 9.183, 19.986], [9.449, 3.948, 21.636], [4.2, 3.946, 21.638], [9.492, 5.691, 23.6], [8.131, 5.644, 19.712], [1.479, 7.436, 21.839], [6.657, 9.167, 18.273], [5.613, 9.193, 22.122], [6.615, 5.768, 18.29], [10.582, 0.418, 17.939], [6.729, 7.443, 21.829], [2.096, 4.481, 11.644], [1.974, 7.739, 14.112], [6.013, 4.796, 13.911], [6.27, 5.593, 16.317], [11.793, 3.919, 15.174], [8.486, 3.137, 16.032], [4.23, 10.336, 16.001], [4.035, 8.276, 14.78], [0.93, 2.265, 16.121], [7.921, 3.947, 17.815], [4.156, 2.753, 12.339], [6.309, 9.278, 16.223], [9.108, 1.057, 11.926], [0.383, 0.575, 14.634], [5.253, 0.388, 18.109], [6.113, 7.413, 15.041], [2.627, 0.502, 17.822], [4.838, 3.844, 15.753], [2.251, 5.267, 14.058]]}, "run_times": ["melt and quench of 2 cells with the learned potential PET-MAD, 64 runs (163 atoms): 2,840 to 6,545 s each on 4 vCPUs (AMD EPYC, Intel Xeon).", "r²SCAN relaxation, 112 runs (163 atoms): 130 to 1,193 s each on 16 vCPUs (AMD EPYC, Intel Xeon).", "HSE06 single point, 4 runs (163 atoms): 837 to 1,008 s each on 16 vCPUs (Intel Xeon)."]}